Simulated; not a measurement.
{"formula": "Cr4SnS8", "space_group": "F-43m", "property": "lattice thermal conductivity", "of": {"temperature_K": 300}, "method": {"name": "the phonons' Boltzmann equation with three-phonon, four-phonon and isotope scattering but none by spins, and wave-like tunnelling between branches, on forces from r²SCAN", "program": "The DFT code, phono3py 4.13 and FourPhonon 1.3, with our own scripts for the force constants", "known_error": "In our test of r²SCAN near 300 K on 44 crystals that are bonded in three dimensions, it lay typically 13% above single crystals' measured values and 50% above polycrystals', and one in ten was off by a factor of 2. None of those was a metal or a magnet, or held hydrogen."}, "notes": ["The conductivity is a mean over directions, for the perfect lattice as it is at 0 K, whether or not that survives to this temperature.", "The strongest bonds set the cubic forces' share, which says little of a loosely held atom.", "The carriers' medians are weighted by the heat that each mode carries, and that of the free path needn't be the product of the other two. These medians follow whichever modes still carry the heat, so more scattering can raise them.", "Branches are counted from the lowest at each wavevector.", "The phonons' mesh has 729 wavevectors, and a listed mode's share of the heat is that of all its equivalent wavevectors together. The modes nearest Γ also stand for the longer waves that the mesh misses, so their shares, and those of the lowest frequencies, depend on the mesh.", "Tunnelling between branches is in the conductivity, and is left out of the shares of the heat and of the medians.", "The grains' walls are taken to scatter every phonon.", "The crystal is taken as perfectly ordered, and any mixing of its elements on one kind of site, as in a solid solution, would usually lower the conductivity, and greatly if their masses differ widely.", "An element's sites are numbered in the order in which the structure lists them.", "The heat capacity and the diffusivity too are the vibrations' alone.", "Wavevectors q are in the reciprocal axes of the conventional cell.", "The values leave out spin–orbit coupling.", "The remaining notes are on the crystal's structure and ground state.", "r²SCAN can choose the wrong magnetic order, or give one to a crystal that really has none."], "caution": "Some of these results are doubtful; see the notes after them.", "values": {"conductivity_W_per_m_K": 14, "isotopically_pure_conductivity_W_per_m_K": 15, "conductivity_in_100_nm_grains_W_per_m_K": 6.1, "frequency_below_which_heat_is_carried_in_100_nm_grains_cm-1": {"50%": 71, "90%": 154}, "percent_of_heat_by_the_lowest_three_branches_in_100_nm_grains": 74, "lattice_thermal_diffusivity_mm2_per_s": 7.7, "isochoric_heat_capacity_MJ_per_m3_K": 1.86, "heat_carriers": {"median_free_path_nm": 140, "median_speed_km_per_s": 2.8, "median_lifetime_ps": 47, "percent_of_heat_capacity_that_carries_half_the_heat": 0.91}, "frequency_below_which_heat_is_carried_cm-1": {"50%": 55, "90%": 108}, "percent_of_heat_by_frequency_cm-1": {"0 to 20": 7, "20 to 40": 31, "40 to 60": 18, "60 to 80": 22, "80 to 100": 11, "100 to 120": 3, "120 to 140": 2, "140 to 160": 1, "over 160": 4}, "percent_of_heat_by_branch": {"1": 27, "2": 37, "3": 24, "4": 1, "5": 2, "6": 1, "7 to 39": 7}, "modes_that_carry_the_most_heat": [{"branch": 3, "at": "q = (1/9, 1/9, 1/9)", "equivalent_wavevectors": 8, "frequency_cm-1": 36, "speed_km_per_s": 5.5, "lifetime_ps": 99, "percent_of_heat": 6.6}, {"branch": 1, "at": "q = (2/9, 0, 0)", "equivalent_wavevectors": 6, "frequency_cm-1": 25, "speed_km_per_s": 3.2, "lifetime_ps": 290, "percent_of_heat": 4.9}, {"branch": 2, "at": "q = (2/9, 0, 0)", "equivalent_wavevectors": 6, "frequency_cm-1": 25, "speed_km_per_s": 3.2, "lifetime_ps": 290, "percent_of_heat": 4.9}, {"branch": 2, "at": "q = (1/3, 1/9, 1/9)", "equivalent_wavevectors": 24, "frequency_cm-1": 38, "speed_km_per_s": 2.9, "lifetime_ps": 92, "percent_of_heat": 3.7}, {"branch": 2, "at": "q = (1/9, 1/9, 1/9)", "equivalent_wavevectors": 8, "frequency_cm-1": 18, "speed_km_per_s": 2.8, "lifetime_ps": 210, "percent_of_heat": 3.6}, {"branch": 1, "at": "q = (1/9, 1/9, 1/9)", "equivalent_wavevectors": 8, "frequency_cm-1": 18, "speed_km_per_s": 2.8, "lifetime_ps": 210, "percent_of_heat": 3.6}, {"branch": 3, "at": "q = (2/9, 0, 0)", "equivalent_wavevectors": 6, "frequency_cm-1": 36, "speed_km_per_s": 4.9, "lifetime_ps": 88, "percent_of_heat": 3.3}, {"branch": 3, "at": "q = (1/3, 1/9, 1/9)", "equivalent_wavevectors": 24, "frequency_cm-1": 63, "speed_km_per_s": 4.8, "lifetime_ps": 28, "percent_of_heat": 3.2}], "heat_capacity_weighted_anharmonic_linewidth_percent_of_frequency": 0.54, "cubic_forces_at_classical_thermal_displacements_percent_of_harmonic": 17, "four_phonon_percent_of_heat_carrying_phonons_scattering": 5, "tunnelling_percent_of_conductivity": 1}, "structure": {"cell": {"a": 10.074}, "sites": [["Cr", "16e", 0.3849, 0.3849, 0.3849], ["Sn", "4a", 0, 0, 0], ["S", "16e", 0.1388, 0.1388, 0.1388], ["S", "16e", 0.6169, 0.6169, 0.6169]], "relaxed_in": "r²SCAN", "starting_structure": "a calculated one from the Alexandria database"}, "ground_state": {"method": "r²SCAN", "program": "dft", "energy_above_hull_meV_per_atom": 16, "magnetic_order": "antiferromagnetic"}, "notes_on_the_results": {"notes": ["The force constants were fitted to the forces in 30 randomly displaced supercells, without the long-range forces of Born charges, which couldn't be calculated.", "The forces are those of the antiferromagnetic state that was calculated, at 0 K. Its spins then have less symmetry than the crystal, so the fit averages the force constants over their domains, and misses the harmonic forces by 6.3%. Heat that the spins carry is left out, and so is their scattering of phonons. That scattering would lower the lattice's part, above all where the spins are disordered. In our test at 300 K, MnF₂, MnO and MnTe, and NiO and Fe₂O₃ with a U, came out at 0.7 to 1.4 times their measured conductivities, but Cr₂O₃ at 3.4 times.", "The conductivity would be 5% higher without four-phonon scattering, and 1% lower in the relaxation-time approximation.", "Our own correction for the longest sound waves, which phono3py's mesh samples poorly, gives 13% of the conductivity.", "By the fitted force constants, the lowest optical mode at Γ is 113 cm⁻¹, with 56% of its kinetic energy on Sn, 25% on S (14% on S1 and 11% on S2) and 20% on Cr; and the lowest mode of the waves that double the cell, at L, is 63 cm⁻¹, moving the atoms mostly across the wavevector, with 43% of its kinetic energy on S (21% on S1 and 22% on S2), 35% on Cr and 22% on Sn. A mode can be low because its atoms are heavy, so these shares needn't show which atom is held most loosely.", "A separate calculation of its harmonic spectrum, by frozen waves, found no imaginary mode at its own wavevectors.", "The remaining notes are on the crystal's structure and ground state.", "In its magnetic order, a distortion strains the crystal by up to 0.7% and shifts atoms by up to 0.06 Å, which is averaged out in the structure that is given.", "Without a U, the gap in r²SCAN of a compound with moments on an open d shell can be several times too narrow."]}, "run_times": {"this_property": ["Drawing of randomly displaced supercells: 2 s on 4 vCPUs (AMD EPYC).", "r²SCAN single point, 34 runs (spin-polarised): from 41 s (78 atoms, 2×2×2 k-mesh) to 4.1 min (130 atoms, 18 k-points) on 16 vCPUs (AMD EPYC), summing to 66 min.", "PBEsol+U single point, 6 runs (26 atoms, 25 k-points, spin-polarised): 15 to 56 s each on 4 vCPUs (AMD EPYC), summing to 3.6 min.", "PBEsol+U single point, 2 runs (26 atoms, spin-polarised): 22 s (108 k-points) and 24 s (128 k-points) on 16 vCPUs (AMD EPYC).", "PBEsol+U search for the lowest filling of the orbitals (26 atoms, 4 k-points, spin-polarised, light settings): 8 s on 4 vCPUs (AMD EPYC).", "PBEsol+U relaxation (26 atoms, 32 k-points, spin-polarised, 6 steps): 28 s on 16 vCPUs (AMD EPYC).", "PBEsol+U single point with band energies, 2 runs (26 atoms, 108 k-points, spin-polarised): 31 s (bands at 14 k-points) and 38 s (bands at 36 k-points) on 16 vCPUs (AMD EPYC).", "phono3py and FourPhonon, phonon Boltzmann transport with three-phonon scattering and randomly sampled four-phonon processes, after a fit of force constants to given forces (13 atoms, 729 three-phonon q-points): 1.7 min on 16 vCPUs (AMD EPYC).", "Together these used 19 vCPU-hours."]}}